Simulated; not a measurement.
{"formula": "AgMnInTe3", "space_group": "Cm", "property": "surface energy and band edges", "of": {"face": "(1 0 0)", "terminations": ["MnTe, with AgTe at 2.18 Å beneath it as cut", "InTe, with AgTe at 2.30 Å beneath it as cut"]}, "method": {"name": "r²SCAN+rVV10 on a slab", "program": "dft"}, "notes": ["The cut breaks 3.5 In–Te (2.80 Å) and 3.5 Mn–Te (2.74 Å) bonds per nm², for the two new faces together.", "The slab's two sides differ, so its energy and stress are their means, and any pair of numbers is in the order of the terminations.", "The slab is bare and stoichiometric. A learned potential (PET-OMat) chose its cut.", "The values leave out spin–orbit coupling.", "The remaining notes are on the crystal's structure and ground state.", "Without a U, the gap in r²SCAN+rVV10 of a compound with moments on an open d shell can be several times too narrow.", "r²SCAN+rVV10 can choose the wrong magnetic order, or give one to a crystal that really has none."], "caution": "Some of these results are doubtful; see the notes after them.", "values": {"mean_surface_energy_J_per_m2": null, "ionisation_energy_eV": null, "electron_affinity_eV": null}, "structure": {"cell": {"a": 14.939, "b": 4.511, "c": 6.404, "beta": 115.21}, "sites": [["Ag", "2a", 0, 0, 0], ["Mn", "2a", 0.3362, 0, 0.3369], ["In", "2a", 0.6657, 0, 0.6827], ["Te", "2a", 0.17, 0, 0.4168], ["Te", "2a", 0.4946, 0, 0.7472], ["Te", "2a", 0.8357, 0, 0.1008]], "relaxed_in": "r²SCAN+rVV10", "starting_structure": "a calculated one, made by putting other elements into a structure from the Materials Project or the Crystallography Open Database and relaxing it with the learned potential PET-OMat", "slab": {"atoms": 36, "thickness_A": 20.3, "surface_cell": {"a": 6.4, "b": 9.02, "gamma": 90.0}}}, "ground_state": {"method": "r²SCAN+rVV10", "program": "dft", "energy_above_hull_meV_per_atom": 21, "magnetic_order": "antiferromagnetic"}, "notes_on_the_results": {"notes": ["As cut, the slab has an electric field inside, from a polar cut or from charge that passes between its sides, and it wasn't relaxed. Another termination of this face needn't have one. Such a field tilts a slab's levels, and makes its energy depend on its thickness. So its figures are unreliable, and none is given as a value."], "on_the_method": {"known_error": "None applies, since it gives no value."}}, "run_times": {"this_property": ["The learned potential PET-OMat, first guess at the structure, which DFT may not use (12 atoms): 10 s on 4 vCPUs (AMD EPYC).", "The learned potential PET-OMat, screening and relaxations of candidate slabs, 5 runs (at most 96 atoms): from 45 s (1 face) to 6.8 min (15 faces) on 16 vCPUs, summing to 12 min.", "r²SCAN+rVV10 relaxation in a fixed cell, 2 runs (4 k-points, spin-polarised, cell with vacuum): 2.3 min (60 atoms, 6 steps) and 8.9 min (96 atoms, 7 steps) on 16 vCPUs (AMD EPYC).", "r²SCAN+rVV10 single point, 30 runs (spin-polarised): from 15 s (12 atoms, 80 k-points) to 13 min (72 atoms, 36 k-points, cell with vacuum) on 16 vCPUs, summing to 87 min.", "r²SCAN+rVV10 single point with band energies, 3 runs (spin-polarised): from 10 s (12 atoms, 24 k-points, bands at 1 k-point) to 12 min (96 atoms, 10 k-points, bands at 11 k-points, cell with vacuum) on 16 vCPUs (AMD EPYC), summing to 13 min.", "HSE06 single point with band energies (12 atoms, 24 k-points, bands at 3 k-points, spin-polarised): 64 s on 16 vCPUs (AMD EPYC).", "PBEsol+U single point (12 atoms, 8 k-points, spin-polarised): 11 s on 4 vCPUs (AMD EPYC).", "HSE06 single point (12 atoms, 24 k-points, spin-polarised): 8.5 min on 16 vCPUs (AMD EPYC).", "HSE06 single point (60 atoms, 3 k-points, spin-polarised, cell with vacuum): 8.8 min on 16 vCPUs (AMD EPYC).", "Together these used 37 vCPU-hours.", "These runs were for 9 cuts of its faces together."]}}